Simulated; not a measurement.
{"formula": "TaOBr3", "space_group": "C2/m", "property": "relaxed structure and formation energy", "method": {"name": "r²SCAN+rVV10", "program": "dft", "known_error": "On crystals of molecules or chains in our tests, it missed measured formation enthalpies by 0.07 eV per atom and volumes by 3% on average. Its competing phases and elements may have used any of our builds. Put on one zero, their energies agreed within 0.13 meV per atom in nine of ten, but about one magnetic run in fifty ended in another state."}, "notes": ["A learned potential took the relaxation's first steps, and DFT finished it. No distortion of lower symmetry was looked for, except any that an order of spins or orbitals brings, so the crystal may be unstable against one.", "The values with spin–orbit coupling rest on a further run, with no atom moved. All the others leave it out.", "The hull is built from a list of measured and predicted phases of these elements, in the same method. Most of those were relaxed by a learned potential and then loosely by DFT, which in a few left the potential's cell as it was.", "In our tests the cohesive energies of 22 transition metals missed by 0.4 eV per atom on average, and a compound carries its elements' errors in proportion.", "A label such as Br1 counts that element's sites, in the structure's order.", "The formation energy is relative to bcc Ta, O₂ molecules and solid Br₂.", "The gap of a halide in r²SCAN+rVV10 is typically 25 to 35% too narrow, by our tests."], "structure": {"cell": {"a": 13.383, "b": 3.809, "c": 11.617, "beta": 119.37}, "sites": [["Ta", "4i", 0.1233, 0, 0.1949], ["O", "4i", 0.3892, 0, 0.8243], ["Br", "4i", 0.1074, 0, 0.9539], ["Br", "4i", 0.1062, 0, 0.3937], ["Br", "4i", 0.3308, 0, 0.2929]], "relaxed_in": "r²SCAN+rVV10", "before_relaxation": {"source": "a calculated one from the Open Quantum Materials Database", "space_group": "C2/m", "cell": {"a": 14.307, "b": 3.852, "c": 12.207, "beta": 121.18}, "sites": [["Ta", "4i", 0.1227, 0, 0.193], ["O", "4i", 0.3874, 0, 0.8227], ["Br", "4i", 0.0989, 0, 0.9568], ["Br", "4i", 0.1067, 0, 0.3828], ["Br", "4i", 0.3208, 0, 0.2877]]}}, "values": {"formation_energy_eV_per_atom": -1.65, "energy_above_hull_meV_per_atom": 0, "cohesive_energy_eV_per_atom": 4.78, "band_gap_eV": 2.63, "gap_is_direct": false, "least_direct_gap_eV": 2.67, "density_g_per_cm3": 5.62, "volume_Å3_per_atom": 25.81, "magnetic_order": "none", "formation_energy_with_spin_orbit_eV_per_atom": -1.647, "band_gap_with_spin_orbit_eV": 2.53, "least_direct_gap_with_spin_orbit_eV": 2.53, "dimensions_of_bonding": 1, "is_polar": false, "nearest_neighbours_Å": {"Ta–O": 1.92, "Ta–Br": 2.43}, "neighbours": {"Ta": "2 O at 1.92 Å (168° apart) and 4 Br (2 at 2.43 and 2 at 2.70 Å) [TaO₂Br₄ octahedron, uneven bonds, angles 81 to 100°]", "O": "2 Ta at 1.92 Å (168° apart)", "Br1": "2 Ta at 2.70 Å (99° apart)", "Br2": "1 Ta at 2.43 Å", "Br3": "1 Ta at 2.43 Å"}, "shortest_distances_of_other_pairs_Å": {"Ta–Ta": 3.81}, "lowest_mixture_of_other_formulas": [{"formula": "TaBr5", "space_group": "Pnma", "share_of_atoms": 0.6, "formation_energy_eV_per_atom": -1.05, "structure_is_from": "the Materials Project"}, {"formula": "TaO2Br", "space_group": "Cmcm", "share_of_atoms": 0.4, "formation_energy_eV_per_atom": -2.529, "structure_is_from": "OQMD"}], "energy_above_that_mixture_meV_per_atom": -8}, "notes_on_the_results": {"notes": ["Through its 2 O and 4 Br, Ta shares an edge with 1 Ta, and corners with 2 Ta (Ta–O–Ta 168°).", "The strongest bonds, judged by their lengths, form chains, and the shortest contact between those is Br–Br at 3.79 Å.", "Another structure of this formula, one built by analogy with a form of NbOBr₃, in space group P4_2/mnm, is level with the crystal, and has nearly the same volume.", "No moments survive from a start with parallel spins.", "The band gap is indirect, from the zone-boundary point k = (1, 0, −0.5) to a point near k = (0, 0.04, 0). The least direct gap lies at Γ. Here k is in the reciprocal axes of the conventional cell."]}, "run_times": {"relaxation_and_ground_state": ["The learned potential PET-MAD, first guess at the structure, which DFT may not use (10 atoms): 20 s on 4 vCPUs (Intel Xeon).", "r²SCAN+rVV10 single point, 2 runs (10 atoms): 5 s (30 k-points) and 13 s (36 k-points, spin-polarised) on 4 vCPUs.", "r²SCAN+rVV10 relaxation, 2 runs (10 atoms): 9 s (160 k-points, 2 steps) and 10 s (36 k-points, 9 steps) on 16 vCPUs (AMD EPYC).", "r²SCAN+rVV10 single point with band energies (10 atoms, 36 k-points, bands at 98 k-points): 7 s on 16 vCPUs (AMD EPYC).", "r²SCAN+rVV10 single point with band energies (10 atoms, 36 k-points, bands at 20 k-points): 12 s on 4 vCPUs (Intel Xeon).", "r²SCAN+rVV10+SOC single point with band energies (10 atoms, 30 k-points, bands at 12 k-points): 8 s on 16 vCPUs (AMD EPYC).", "Together these used 12 vCPU-minutes."]}}